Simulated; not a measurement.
{"formula": "BaSrAuI", "space_group": "R3m", "property": "orbital make-up of the electronic states", "method": {"name": "r²SCAN+rVV10, with Löwdin's projections of the states", "program": "our DFT code", "known_error": "In our tests on 61 crystals, our DFT code and VASP agreed within 0.05 eV on a centre and 1 point on a share nine times in ten, but another choice of orbitals often changes a share by 10 to 60% of itself, and typically moves a centre by 0.1 eV, or by 0.3 for an early metal's d and 0.7 for a metal's p."}, "notes": ["Our DFT code projects the states on free atoms' orbitals, made orthogonal by Löwdin's method, and our own script averages over energy, so counts and shares are approximate.", "A shell's centre is the mean energy of the middle 80% of its filled states, over all its element's atoms, and its marks are the means around their 10% and 90% points. Its count includes its share of the bonds, so a formally empty shell has one too.", "Energies are from the valence-band top, and states are counted down to −12 eV, or −17 for Ba 5p and I 5p. A shell may have gaps between its marks, so its centre is a mean and needn't be a level. Weight in a distant band can pull a mark far out, and the centre too.", "The shares of the highest filled and the lowest empty state are means over any states that are degenerate with them. Those within 0.3 eV can differ, since a flatter band nearby can outweigh that state.", "The rest of the states lies in shells that aren't named, such as most elements' outer s, or in no orbital, as between the atoms. Most metals' empty p shells aren't projected on, so their neighbours' counts and shares take in part of that weight.", "The empty d shells of Ba and Sr are projected on for the shares, and not for the counts.", "The d shells of Ba and Sr are wide enough to take in part of the neighbours' states, so their weight in the filled states can be too high.", "These states are calculated without spin–orbit coupling, which would split Au 5d, Ba 5p and I 5p.", "The remaining notes are on the crystal's structure and ground state.", "With spin–orbit coupling a gap in r²SCAN+rVV10 is usually too narrow, so it needn't be nearer the real one than the gap without."], "caution": "The crystal's structure or ground state is in some doubt; see the notes after the results.", "values": {"filled_shells": {"Ba 5p": {"electrons_per_atom": 6.0, "centre_eV": -14.34, "lower_mark_eV": -14.7, "upper_mark_eV": -14.2}, "Au 5d": {"electrons_per_atom": 9.8, "centre_eV": -4.8, "lower_mark_eV": -5.0, "upper_mark_eV": -4.6}, "I 5p": {"electrons_per_atom": 5.7, "centre_eV": -4.78, "lower_mark_eV": -5.4, "upper_mark_eV": -4.0}}, "shares_within_0.3_eV_of_the_valence_band_top_percent": {"Ba 5d": 40, "Sr 4d": 22, "I 5p": 3, "Au 5d": 1, "the rest": 33}, "shares_within_0.3_eV_of_the_conduction_band_bottom_percent": {"Sr 4d": 32, "Ba 5d": 29, "I 5p": 1, "Au 5d": 1, "the rest": 36}, "shares_of_the_highest_filled_state_percent": {"Ba 5d": 54, "Sr 4d": 7, "Au 5d": 3, "I 5p": 2, "the rest": 33}, "shares_of_the_lowest_empty_state_percent": {"Sr 4d": 41, "Ba 5d": 21, "I 5p": 1, "Au 5d": 1, "the rest": 36}}, "structure": {"cell": {"a": 4.559, "c": 25.692}, "sites": [["Ba", "3a", 0, 0, 0], ["Sr", "3a", 0, 0, 0.1968], ["Au", "3a", 0, 0, 0.596], ["I", "3a", 0, 0, 0.4331]], "relaxed_in": "r²SCAN+rVV10", "starting_structure": "a calculated one from the Alexandria database"}, "ground_state": {"method": "r²SCAN+rVV10", "program": "our DFT code", "energy_above_hull_meV_per_atom": 35, "magnetic_order": "none"}, "notes_on_the_results": {"notes": ["The highest energy at which Ba 5p holds most of the states is −14.09 eV, and the next band begins 8.25 eV above that.", "The remaining notes are on the crystal's structure and ground state.", "In r²SCAN+rVV10, a gap as narrow as this crystal's is often half the real one, or less.", "Spin–orbit coupling takes the ground state's density of states at the Fermi level from 0.00 to 0.04 per eV per atom."]}, "run_times": {"this_property": ["Our DFT code, r²SCAN+rVV10 single point with density of states, 2 runs (4 atoms, 8×8×8 k-mesh, 14×14×14 k-mesh for the density of states): 29 to 38 s each on 16 vCPUs (Intel Xeon).", "Of these, the runs added for the analysis of the shells (methods run: r²SCAN+rVV10) used 10 vCPU-minutes.", "Of these, the runs added for the analysis of the band edges (methods run: r²SCAN+rVV10) used 7.7 vCPU-minutes.", "A calculation may also rest on runs that weren't added for it."]}}